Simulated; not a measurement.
{"formula": "RbLiSO4", "space_group": "P2_1/c", "property": "electronic permittivity and Born charges", "method": {"name": "HSE06 perturbation theory, with the ions held, on the structure from r²SCAN", "program": "dft", "known_error": "In our tests of HSE06 on 19 crystals without moments, the electronic permittivity was typically 2% from the measured one, and at worst 35% too low."}, "notes": ["The indices and the reflectance, at normal incidence, hold well below the gap and above the vibrations, and the polarisability is by Clausius and Mossotti's relation. A single permittivity is a mean over directions, and the single index and the reflectance follow from the mean electronic permittivity. The principal indices are listed lowest first, and the birefringence is their spread.", "Tensors have x along a and y in the plane of a and b, and a Born tensor is that of the atom at its site's listed position, with a row for each direction of the field. An element's sites are numbered in the structure's order.", "The structure's stability wasn't tested in HSE06.", "The remaining notes are on the crystal's structure and ground state.", "The gap in r²SCAN is typically 20 to 30% too narrow, by our tests."], "values": {"electronic_permittivity": 2.18, "refractive_index": 1.48, "principal_refractive_indices": [1.474, 1.476, 1.478], "birefringence": 0.004, "reflectance_below_the_gap": 0.037, "electronic_polarisability_Å3_per_formula_unit": 7.08, "electronic_permittivity_tensor": [[2.18, 0, 0.01], [0, 2.18, 0], [0.01, 0, 2.18]], "born_charges_e": [{"site": "Rb", "mean": 1.24, "tensor": [[1.21, 0, -0.02], [0, 1.3, 0.02], [0.05, 0.03, 1.2]]}, {"site": "Li", "mean": 1.11, "tensor": [[1.14, -0.02, 0.1], [-0.03, 1.07, 0.11], [-0.1, 0.01, 1.12]]}, {"site": "S", "mean": 3.37, "tensor": [[3.37, -0.01, 0.08], [0.03, 3.31, 0.18], [-0.02, 0.07, 3.42]]}, {"site": "O1", "mean": -1.42, "tensor": [[-2.03, -0.35, -0.22], [-0.32, -1.15, 0.01], [-0.16, 0, -1.09]]}, {"site": "O2", "mean": -1.43, "tensor": [[-1.04, -0.02, -0.02], [-0.05, -2.25, 0.08], [0.01, 0.08, -1.0]]}, {"site": "O3", "mean": -1.43, "tensor": [[-1.46, -0.1, 0.49], [-0.08, -1.09, 0.2], [0.56, 0.23, -1.72]]}, {"site": "O4", "mean": -1.44, "tensor": [[-1.19, -0.18, -0.4], [-0.17, -1.2, -0.57], [-0.34, -0.48, -1.94]]}]}, "structure": {"cell": {"a": 5.278, "b": 8.757, "c": 10.483, "beta": 119.88}, "sites": [["Rb", "4e", 0.0035, 0.0054, 0.2705], ["Li", "4e", 0.3343, 0.6804, 0.591], ["S", "4e", 0.3293, 0.2051, 0.076], ["O", "4e", 0.0444, 0.2353, 0.5503], ["O", "4e", 0.335, 0.0375, 0.0908], ["O", "4e", 0.3673, 0.2476, 0.9495], ["O", "4e", 0.4295, 0.7279, 0.788]], "relaxed_in": "r²SCAN", "starting_structure": "a measured one from the Crystallography Open Database"}, "ground_state": {"method": "r²SCAN", "program": "dft", "energy_above_hull_meV_per_atom": 0, "magnetic_order": "none"}, "run_times": {"this_property": ["HSE06 single point (28 atoms, 12 k-points): 17 s on 16 vCPUs (AMD EPYC).", "HSE06 DFPT permittivity and Born charges with their ground state (28 atoms, 12 k-points, further k-points of its own for the field's response): 63 s on 32 vCPUs (AMD EPYC).", "Together these used 38 vCPU-minutes."]}}